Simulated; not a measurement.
{"formula": "Sc2Pt4GaSn", "space_group": "Amm2", "property": "orbital make-up of the electronic states", "method": {"name": "r²SCAN, with Löwdin's projections of the states", "program": "our DFT code", "known_error": "In our tests on 61 crystals, our DFT code and VASP agreed within 0.05 eV on a centre and 1 point on a share nine times in ten, but another choice of orbitals often changes a share by 10 to 60% of itself, and typically moves a centre by 0.1 eV, or by 0.3 for an early metal's d and 0.7 for a metal's p."}, "notes": ["Our DFT code projects the states on free atoms' orbitals, made orthogonal by Löwdin's method, and our own script averages over energy, so counts and shares are approximate.", "A shell's centre is the mean energy of the middle 80% of its filled states, over all its element's atoms, and its marks are the means around their 10% and 90% points. Its count includes its share of the bonds, so a formally empty shell has one too.", "Energies are from the Fermi level, and states are counted down to −12 eV, or −17 for Sc 3d, Ga 4s, Ga 4p, Sn 5s and Sn 5p. A shell may have gaps between its marks, so its centre is a mean and needn't be a level. Weight in a distant band can pull a mark far out, and the centre too.", "Densities of states are of both spins, and are converged to about 5%, except beside narrow peaks and in dips. Those at the Fermi level are averaged over about 0.1 eV, so beside a steep edge they take in its tail.", "The rest of the states lies in shells that aren't named, such as most elements' outer s, or in no orbital, as between the atoms. Most metals' empty p shells aren't projected on, so their neighbours' counts and shares take in part of that weight.", "The d shell of Sc is wide enough to take in part of the neighbours' states, so its weight in the filled states and at the Fermi level can be too high.", "These states are calculated without spin–orbit coupling, which would split Pt 5d and Sn 5p."], "values": {"filled_shells": {"Sc 3d": {"electrons_per_atom": 1.8, "centre_eV": -2.7, "lower_mark_eV": -5.5, "upper_mark_eV": -0.4}, "Pt 5d": {"electrons_per_atom": 9.0, "centre_eV": -3.52, "lower_mark_eV": -5.2, "upper_mark_eV": -1.8}, "Ga 4s": {"electrons_per_atom": 1.3, "centre_eV": -6.85, "lower_mark_eV": -9.0, "upper_mark_eV": -1.5}, "Ga 4p": {"electrons_per_atom": 2.3, "centre_eV": -3.74, "lower_mark_eV": -6.8, "upper_mark_eV": -0.6}, "Sn 5s": {"electrons_per_atom": 1.4, "centre_eV": -8.27, "lower_mark_eV": -10.4, "upper_mark_eV": -2.1}, "Sn 5p": {"electrons_per_atom": 2.8, "centre_eV": -4.05, "lower_mark_eV": -6.9, "upper_mark_eV": -0.7}}, "states_at_the_fermi_level_per_eV_per_atom": 0.33, "mean_states_per_eV_per_atom_in_ranges_from_the_fermi_level": {"−1.5 to 0 eV": 0.45, "−0.3 to 0 eV": 0.37, "0 to 0.3 eV": 0.31, "0 to 1.5 eV": 0.41}, "shares_at_the_fermi_level_percent": {"Sc 3d": 30, "Pt 5d": 25, "Ga 4p": 16, "Sn 5p": 11, "Ga 4s": 1, "Sn 5s": 1, "the rest": 15}, "states_at_the_fermi_level_per_eV_per_atom_of_its_element": {"Sc 3d": 0.4, "Pt 5d": 0.17, "Ga 4s": 0.038, "Ga 4p": 0.43, "Sn 5s": 0.033, "Sn 5p": 0.28}}, "structure": {"cell": {"a": 7.248, "b": 3.47, "c": 11.199}, "sites": [["Sc", "2a", 0, 0, 0], ["Sc", "2b", 0.5, 0, 0.0569], ["Pt", "4c", 0.1939, 0, 0.6533], ["Pt", "4c", 0.2911, 0, 0.4111], ["Ga", "2a", 0, 0, 0.2752], ["Sn", "2b", 0.5, 0, 0.7835]], "relaxed_in": "r²SCAN", "starting_structure": "a calculated one from the Open Quantum Materials Database"}, "ground_state": {"method": "r²SCAN", "program": "our DFT code", "energy_above_hull_meV_per_atom": 47, "magnetic_order": "none"}, "notes_on_the_results": {"notes": ["Within 1.5 eV of the Fermi level the density of states, per eV and atom and averaged over about 0.1 eV, is highest (0.79) at the lower end of that range. Within 1.5 eV of the Fermi level it is lowest (0.27) at +0.35 eV."]}, "run_times": {"this_property": ["Our DFT code, r²SCAN single point with density of states (8 atoms, 605 k-points, 3,600-point k-mesh for the density of states): 72 s on 16 vCPUs (AMD EPYC)."]}}